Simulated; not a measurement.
{"formula": "YMn6Sn4Ge2", "space_group": "P6/mmm", "property": "altermagnetism and spin splitting", "method": {"name": "r²SCAN", "program": "dft", "known_error": "Its classing of a given order agreed with a second analysis for all 137 antiferromagnets in our tests, so it is as sure as the calculated order and structure."}, "notes": ["The values leave out spin–orbit coupling.", "The remaining notes are on the crystal's structure and ground state.", "r²SCAN puts grey tin, the reference for Sn, about 0.1 eV per atom too far below white tin, the metal (against the real difference in Mehl et al., arXiv:2010.07168). So a metal's formation energy can be about 0.1 eV too high for each Sn atom, as our fit to measured intermetallics also finds, with a wide scatter. That changes its energy above the hull only where elemental Sn is a competing phase.", "r²SCAN can give a metal moments that are too large, or that the real one lacks, and can choose the wrong order.", "r²SCAN's large moments on Mn made several metals' volumes over 5% too large in our tests."], "caution": "The crystal's structure or ground state is in some doubt; see the notes after the results.", "values": {"is_altermagnet": false, "largest_spin_moment_within_a_sphere_μB": 3.49, "best_other_order_less_best_altermagnet_meV_per_magnetic_atom": -75}, "measured": ["Measured: ordered moment 2.19 μB (hexagonal, Ge on 2c, single crystal, for Mn, 1.5 K, single-crystal neutron diffraction)."], "structure": {"cell": {"a": 5.525, "c": 8.8}, "sites": [["Y", "1a", 0, 0, 0], ["Mn", "6i", 0.5, 0, 0.2307], ["Sn", "2d", "1/3", "2/3", 0.5], ["Sn", "2e", 0, 0, 0.3377], ["Ge", "2c", "1/3", "2/3", 0]], "relaxed_in": "r²SCAN", "starting_structure": "a calculated one from the Materials Project"}, "ground_state": {"method": "r²SCAN", "program": "dft", "energy_above_hull_meV_per_atom": 11, "magnetic_order": "antiferromagnetic"}, "notes_on_the_results": {"notes": ["In the calculated order, spins are opposed in 1/3 of the Mn–Mn pairs at 2.76 Å. The real crystal's pattern can be another.", "It isn't an altermagnet, since a translation takes one spin's atoms to the other's, which makes the two spins' bands the same at every k-point. Of the orders that were searched, the best altermagnet lies 75 meV per Mn higher. That compares the best order of each sort on the structure and k-points of the search's rougher runs, and so leaves out what each gains by relaxing.", "The remaining notes are on the crystal's structure and ground state.", "In its magnetic order, a distortion strains the crystal by up to 0.6% and shifts atoms by up to 0.05 Å, which is averaged out in the structure that is given."]}}